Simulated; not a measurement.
{"material": "P6₃/mmc NiSb(10-10) on P6₃/mmc Cr₂AlC(0001)", "family": "joints between two conductors", "design": {"substrate": "Cr2AlC", "film": "NiSb", "fit": 1}, "method": "One abrupt interface between two stoichiometric slabs in vacuum, at 0 K, with the film strained to the substrate. Indices are on the axes of each space group's standard setting. Each crystal was relaxed beforehand in r²SCAN+rVV10 in VASP. The learned potential PET-MAD ranked its faces and endings, and with D3 chose the arrangement, and but for magnetic metals and some other magnets set the film's thinning and inner displacements and each slab's far face, which DFT holds as they are. r²SCAN+rVV10 in our DFT code (PAW, 480 eV, dipole correction) relaxed up to 6 Å on each side of the interface, and the same atoms of each slab alone, for up to three pairs of endings. The values are those of the pair with the highest work of separation less the cost of its two cuts, which is the potential's less what the bare slabs gain in DFT.", "check_against_measurements": {"summary": "The works were compared with published values for 30 pairs. The 6 pairs of solid elements, whose values rest on estimated surface energies, were 0.27 J/m² off (root mean square), but the 24 of a metal on a carbide, nitride or boride, mostly measured as liquid drops and then raised by 28% (the median by which the solid metals' calculated surface energies exceed their liquids' measured surface tensions), were 1.3 J/m² too high on average, and their differences hardly beat predicting none (1.15 against 1.26 J/m²). The work functions of 41 faces, nearly all of elements, were 0.31 eV off, and 0.11 eV too low on average. Works between other compounds, and the distance, are unchecked. About a fifth of the library was added after this comparison: most of its magnets, ordered alloys and semimetals, every crystal of over 24 atoms, and those with Pr, Nd or a noble gas.", "properties": {"work of separation": {"bar": "missed, with an error in a change of 1.18 J/m², against a bar of 0.45 and 1.44 for predicting no change", "least_change_taken_as_resolved": "1.45 J/m²"}, "contact potential": {"bar": "missed, with an error in a change of 0.41 eV, against a bar of 0.30 and 0.82 for predicting no change", "least_change_taken_as_resolved": "0.45 eV"}}}, "warnings": ["Cr₂AlC is taken to have no magnetic order, and so has no spin here, whether or not r²SCAN would give it a moment.", "Nothing tests how far the two crystals would react in time, or whether this interface could be grown. Other faces, endings or oxygen contents can give very different values."], "substrate": {"formula": "Cr2AlC", "space_group": "P6_3/mmc", "lattice_lengths_A": [2.824, 2.824, 12.603], "face": "(0001)", "cells_in_the_ending": 1, "outer_planes_before_relaxing": "Cr, C at 1.1 Å, Cr at 2.1 Å", "on_the_relaxed_bare_face": "each element's outermost atom lies at a depth of 0.0 Å for Cr, 1.0 Å for C and 4.2 Å for Al", "bare_work_function_eV": 4.72}, "film": {"formula": "NiSb", "space_group": "P6_3/mmc", "lattice_lengths_A": [3.915, 3.915, 5.102], "face": "(10-10)", "cells_in_the_ending": 1, "outer_planes_before_relaxing": "Sb, Ni₂ at 1.1 Å, Sb at 2.3 Å", "on_the_relaxed_bare_face": "each element's outermost atom lies at a depth of 0.0 Å for Sb and 1.3 Å for Ni", "note": "The lattice lengths are the unstrained crystal's, and the bare levels the strained film's.", "bare_work_function_eV": 4.65}, "fit": "3 cells of NiSb(10-10) on 8 of Cr₂AlC(0001), with [0001] along [1-100], in 55.3 Å² and 112 atoms; the film is strained by −3.8% and −4.1% in the plane and +3.9% along its normal", "values": {"work_of_separation_J_per_m2": 2.8, "shortest_distance_across_A": 2.54, "contact_potential_eV": -0.08}, "standard_errors": {}, "definitions": {"work_of_separation_J_per_m2": "The energy to part the interface into two relaxed slabs, with the film still strained.", "shortest_distance_across_A": "The shortest distance between an atom of the substrate and one of the film.", "contact_potential_eV": "The film's work function less the substrate's, on the bare faces that join."}, "search": ["the learned potential PET-MAD, with D3's dispersion, relaxed 32 placings of 2 pairs of endings, and has a work of separation of 2.78 J/m² for this one", "Cr₂AlC ends, before relaxing and in one cell of its face, in Cr, C at 1.1 Å, Cr at 2.1 Å", "NiSb ends, before relaxing and in one cell of its face, in Sb, Ni₂ at 1.1 Å, Sb at 2.3 Å"], "other_endings": ["in the same DFT with Cr₂AlC ending in Al, Cr at 2.1 Å, which ranks 1.14 J/m² behind: contact potential +0.15 eV and work of separation 1.63 J/m², with a bare work function of 4.49 eV for Cr₂AlC and Sb–Al nearest across (its joined cell's furthest atom, of Al, moved 0.13 Å)"], "bonding": "shortest distance across 2.54 Å (Sb–Cr, the film's atom first); contacts within 1.17 times their covalent radii and 0.7 Å of both atoms' shortest: Sb–Cr 16.3 per nm² at 2.54–3.03 Å", "structure": {"cell_A": [[0.0, 4.892, 0.0], [-11.297, 0.0, 0.0], [0.0, 0.0, 40.32]], "symbols": "Al Cr C Cr Al Cr C Cr Al Cr C Cr Al Cr C Cr Al Cr C Cr Al Cr C Cr Al Cr C Cr Al Cr C Cr Al Cr C Cr Al Cr C Cr Al Cr C Cr Al Cr C Cr Al Cr C Cr Al Cr C Cr Al Cr C Cr Al Cr C Cr Sb Ni Ni Sb Sb Ni Ni Sb Sb Ni Ni Sb Sb Ni Ni Sb Sb Ni Ni Sb Sb Ni Ni Sb Sb Ni Ni Sb Sb Ni Ni Sb Sb Ni Ni Sb Sb Ni Ni Sb Sb Ni Ni Sb Sb Ni Ni Sb", "substrate_atoms": 64, "positions_from_the_learned_potential_A": [[-8.48, 1.64, 7.41], [-7.06, 0.82, 9.58], [-8.47, 0.0, 10.64], [-8.47, 1.63, 11.72], [-7.06, 0.82, 13.83], [-8.46, 1.65, 15.94], [-8.48, 4.89, 17.02], [-7.06, 0.82, 18.03], [-9.89, 4.08, 7.41], [-8.47, 3.26, 9.58], [-9.88, 2.45, 10.64], [-9.88, 4.08, 11.72], [-8.47, 3.26, 13.82], [-9.87, 4.07, 15.91], [-9.89, 2.46, 17.0], [-8.49, 3.27, 18.11], [-5.65, 1.64, 7.41], [-4.24, 0.82, 9.58], [-5.65, 0.0, 10.64], [-5.65, 1.63, 11.72], [-4.25, 0.82, 13.82], [-5.66, 1.65, 15.93], [-5.64, 4.89, 17.02], [-4.21, 0.82, 18.02], [-7.07, 4.08, 7.41], [-5.65, 3.26, 9.58], [-7.06, 2.45, 10.64], [-7.06, 4.08, 11.72], [-5.66, 3.26, 13.82], [-7.06, 4.08, 15.94], [-7.06, 2.48, 17.05], [-5.63, 3.27, 18.09], [-2.83, 1.64, 7.41], [-1.41, 0.82, 9.58], [-2.82, 0.0, 10.64], [-2.82, 1.63, 11.72], [-1.41, 0.81, 13.81], [-2.82, 1.62, 15.9], [-2.81, 4.88, 16.96], [-1.41, 0.78, 18.1], [-4.24, 4.08, 7.41], [-2.82, 3.26, 9.58], [-4.24, 2.45, 10.64], [-4.24, 4.08, 11.72], [-2.83, 3.26, 13.82], [-4.25, 4.07, 15.91], [-4.23, 2.45, 16.99], [-2.8, 3.25, 17.99], [-0.0, 1.64, 7.41], [-9.88, 0.82, 9.58], [-0.0, 0.0, 10.64], [-11.3, 1.63, 11.72], [-9.88, 0.82, 13.82], [-11.29, 1.62, 15.91], [-0.01, 4.88, 16.96], [-9.9, 0.82, 18.01], [-1.42, 4.08, 7.41], [-0.0, 3.26, 9.58], [-1.41, 2.45, 10.64], [-1.41, 4.08, 11.72], [-11.29, 3.26, 13.82], [-1.41, 4.06, 15.9], [-1.41, 2.4, 16.99], [-0.02, 3.25, 17.99], [-1.36, 1.99, 32.91], [-3.25, 0.79, 31.64], [-3.25, 3.19, 31.64], [-5.13, 4.44, 30.57], [-3.25, 1.99, 29.41], [-5.13, 0.77, 28.22], [-5.13, 3.22, 28.22], [-3.25, 4.44, 27.01], [-1.36, 1.99, 25.94], [-3.25, 0.77, 24.71], [-3.25, 3.21, 24.73], [-5.13, 4.45, 23.51], [-3.24, 2.0, 22.42], [-1.36, 0.74, 21.32], [-1.37, 3.16, 21.11], [-3.26, 4.52, 20.13], [-5.13, 1.99, 32.91], [-7.01, 0.79, 31.64], [-7.01, 3.19, 31.64], [-8.89, 4.44, 30.57], [-7.01, 1.99, 29.41], [-8.9, 0.77, 28.22], [-8.9, 3.22, 28.22], [-7.01, 4.44, 27.01], [-5.13, 1.99, 25.94], [-7.01, 0.77, 24.74], [-7.01, 3.22, 24.72], [-8.9, 4.46, 23.52], [-7.01, 1.98, 22.44], [-5.17, 0.79, 21.21], [-5.11, 3.22, 21.3], [-7.02, 4.29, 20.14], [-8.89, 1.99, 32.91], [-10.78, 0.79, 31.64], [-10.78, 3.19, 31.64], [-1.36, 4.44, 30.57], [-10.78, 1.99, 29.41], [-1.37, 0.77, 28.22], [-1.36, 3.22, 28.22], [-10.78, 4.44, 27.01], [-8.9, 1.99, 25.94], [-10.78, 0.77, 24.72], [-10.78, 3.21, 24.72], [-1.36, 4.4, 23.51], [-10.79, 2.0, 22.42], [-8.86, 0.79, 21.21], [-8.92, 3.22, 21.32], [-10.76, 4.5, 20.13]], "relaxed_positions_A": [[-8.48, 1.64, 7.41], [-7.06, 0.82, 9.58], [-8.47, 0.0, 10.64], [-8.47, 1.63, 11.72], [-7.06, 0.82, 13.8], [-8.47, 1.63, 15.9], [-8.47, 4.88, 16.97], [-7.06, 0.82, 17.97], [-9.89, 4.08, 7.41], [-8.47, 3.26, 9.58], [-9.88, 2.45, 10.64], [-9.88, 4.08, 11.72], [-8.47, 3.26, 13.8], [-9.88, 4.07, 15.89], [-9.89, 2.45, 16.97], [-8.47, 3.25, 18.03], [-5.65, 1.64, 7.41], [-4.24, 0.82, 9.58], [-5.65, 0.0, 10.64], [-5.65, 1.63, 11.72], [-4.24, 0.81, 13.8], [-5.65, 1.63, 15.89], [-5.65, 4.88, 16.97], [-4.24, 0.81, 17.98], [-7.07, 4.08, 7.41], [-5.65, 3.26, 9.58], [-7.06, 2.45, 10.64], [-7.06, 4.08, 11.72], [-5.65, 3.26, 13.8], [-7.06, 4.08, 15.88], [-7.06, 2.47, 16.97], [-5.65, 3.25, 18.02], [-2.83, 1.64, 7.41], [-1.41, 0.82, 9.58], [-2.82, 0.0, 10.64], [-2.82, 1.63, 11.72], [-1.41, 0.81, 13.8], [-2.82, 1.61, 15.89], [-2.82, 4.88, 16.95], [-1.41, 0.8, 18.05], [-4.24, 4.08, 7.41], [-2.82, 3.26, 9.58], [-4.24, 2.45, 10.64], [-4.24, 4.08, 11.72], [-2.82, 3.25, 13.8], [-4.25, 4.07, 15.88], [-4.23, 2.44, 16.97], [-2.82, 3.25, 17.97], [-0.0, 1.64, 7.41], [-9.88, 0.82, 9.58], [-0.0, 0.0, 10.64], [-11.3, 1.63, 11.72], [-9.88, 0.81, 13.8], [-11.3, 1.62, 15.9], [-0.0, 4.88, 16.95], [-9.88, 0.81, 17.98], [-1.42, 4.08, 7.41], [-0.0, 3.26, 9.58], [-1.41, 2.45, 10.64], [-1.41, 4.08, 11.72], [-11.3, 3.25, 13.8], [-1.41, 4.06, 15.89], [-1.41, 2.41, 16.98], [-0.01, 3.25, 17.97], [-1.36, 2.01, 32.88], [-3.24, 0.81, 31.61], [-3.24, 3.22, 31.61], [-5.13, 4.46, 30.54], [-3.24, 2.01, 29.38], [-5.13, 0.79, 28.19], [-5.13, 3.24, 28.19], [-3.24, 4.46, 26.98], [-1.36, 2.01, 25.91], [-3.24, 0.79, 24.66], [-3.25, 3.24, 24.69], [-5.13, 4.49, 23.43], [-3.24, 2.02, 22.38], [-1.36, 0.78, 21.29], [-1.37, 3.19, 21.04], [-3.23, 4.6, 20.09], [-5.12, 2.01, 32.88], [-7.01, 0.81, 31.61], [-7.01, 3.22, 31.61], [-8.89, 4.46, 30.54], [-7.01, 2.01, 29.38], [-8.89, 0.79, 28.19], [-8.89, 3.24, 28.19], [-7.01, 4.46, 26.98], [-5.13, 2.01, 25.91], [-7.01, 0.79, 24.7], [-7.01, 3.24, 24.65], [-8.89, 4.5, 23.44], [-7.01, 2.0, 22.39], [-5.21, 0.82, 21.11], [-5.07, 3.24, 21.22], [-7.02, 4.23, 20.07], [-8.89, 2.01, 32.88], [-10.78, 0.81, 31.61], [-10.77, 3.22, 31.61], [-1.36, 4.46, 30.54], [-10.77, 2.01, 29.38], [-1.36, 0.79, 28.19], [-1.36, 3.24, 28.19], [-10.78, 4.46, 26.98], [-8.89, 2.01, 25.91], [-10.78, 0.79, 24.66], [-10.77, 3.24, 24.68], [-1.36, 4.39, 23.44], [-10.78, 2.02, 22.38], [-8.82, 0.83, 21.09], [-8.94, 3.24, 21.25], [-10.78, 4.55, 20.1]], "largest_force_eV_per_A": 0.03}, "run_times": ["structure search with the learned potential PET-MAD and D3 (112 atoms): 110 s on 16 vCPUs (AMD EPYC).", "r²SCAN+rVV10 relaxation of a slab in our DFT code, 5 runs (48 to 112 atoms): 31 to 350 s each on 16 vCPUs (AMD EPYC, Intel Xeon).", "r²SCAN+rVV10 single point of a slab in our DFT code, 5 runs (48 to 112 atoms): 21 to 469 s each on 16 vCPUs (AMD EPYC)."]}